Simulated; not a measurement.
{"formula": "NaTl3VCl6", "space_group": "R-3m", "property": "orbital make-up of the electronic states", "method": {"name": "r²SCAN+U+rVV10 (U = 1 eV on V), with Löwdin's projections of the states", "program": "our DFT code", "known_error": "In our tests on eleven compounds of Cr to Ni, VASP's U, which acts on other orbitals than our DFT code's, gave the d states 1 to 9 points more of the valence edge, in one made the lowest empty state another band's, and moved the d states' centre up by up to 0.4 eV and the anion's p down by up to 0.6 in the five where those were compared, while another choice of orbitals often changes a share by 10 to 60% of itself."}, "notes": ["Our DFT code projects the states on free atoms' orbitals, made orthogonal by Löwdin's method, and our own script averages over energy, so counts and shares are approximate.", "A shell's centre is the mean energy of the middle 80% of its filled states, over all its element's atoms, and its marks are the means around their 10% and 90% points. Its count includes its share of the bonds, so a formally empty shell has one too.", "Energies are from the valence-band top, and states are counted down to −17 eV. A shell may have gaps between its marks, so its centre is a mean and needn't be a level. Weight in a distant band can pull a mark far out, and the centre too.", "The U lowers the filled states of the shell that it acts on and raises the empty ones, so these figures depend on its size.", "The shares of the highest filled and the lowest empty state are means over any states that are degenerate with them. Those within 0.3 eV can differ, since a flatter band nearby can outweigh that state.", "The rest of the states lies in shells that aren't named, such as most elements' outer s, or in no orbital, as between the atoms. Most metals' empty p shells aren't projected on, so their neighbours' counts and shares take in part of that weight.", "These states are calculated without spin–orbit coupling, which would split Tl 6p.", "The remaining notes are on the crystal's structure and ground state.", "In our tests on five chlorides and bromides, the gap in r²SCAN with a U was up to 1.5 eV too narrow.", "With spin–orbit coupling a gap in r²SCAN+U+rVV10 is usually too narrow, so it needn't be nearer the real one than the gap without.", "r²SCAN+U+rVV10 can choose the wrong magnetic order, or give one to a crystal that really has none."], "structure": {"cell": {"a": 12.818, "c": 6.722}, "sites": [["Na", "3a", 0, 0, 0], ["Tl", "9e", 0.5, 0, 0], ["V", "3b", 0, 0, 0.5], ["Cl", "18h", 0.091, 0.909, 0.7241]], "relaxed_in": "r²SCAN+U+rVV10 (U = 1 eV on V)", "starting_structure": "a calculated one, made by putting other elements into a structure from the Materials Project or the Crystallography Open Database and relaxing it with the learned potential PET-OMat"}, "values": {"filled_shells": {"Tl 6s": {"electrons_per_atom": 1.9, "centre_eV": -4.55, "lower_mark_eV": -5.9, "upper_mark_eV": -1.7}, "Tl 6p": {"electrons_per_atom": 0.7, "centre_eV": null, "lower_mark_eV": null, "upper_mark_eV": -2.6}, "V 3d": {"electrons_per_atom": 3.6, "centre_eV": -0.79, "lower_mark_eV": -4.1, "upper_mark_eV": 0.0}, "Cl 3p": {"electrons_per_atom": 5.5, "centre_eV": -3.25, "lower_mark_eV": -4.8, "upper_mark_eV": -2.2}}, "shares_within_0.3_eV_of_the_valence_band_top_percent": {"V 3d": 85, "Cl 3p": 12, "Tl 6p": 2, "Tl 6s": 1, "the rest": 1}, "shares_within_0.3_eV_of_the_conduction_band_bottom_percent": {"Tl 6p": 83, "Cl 3p": 5, "V 3d": 3, "Tl 6s": 1, "the rest": 8}, "shares_of_the_highest_filled_state_percent": {"V 3d": 83, "Cl 3p": 14, "Tl 6p": 1, "Tl 6s": 1, "the rest": 1}, "shares_of_the_lowest_empty_state_percent": {"Tl 6p": 84, "Cl 3p": 4, "V 3d": 3, "the rest": 9}}, "ground_state": {"method": "r²SCAN+U+rVV10", "program": "our DFT code", "energy_above_hull_meV_per_atom": 68, "magnetic_order": "antiferromagnetic"}, "notes_on_the_results": {"notes": ["Part of Tl 6p lies far down, among the s bands, which pull its lower mark down to −15.5 eV, and can pull its centre too, which comes out at −5.90 eV, so neither is given as a value."]}, "run_times": {"this_property": ["Our DFT code, r²SCAN+U+rVV10 single point with density of states (22 atoms, 3×3×3 k-mesh, 7×7×7 k-mesh for the density of states, spin-polarised): 67 s on 16 vCPUs (Intel Xeon)."]}}